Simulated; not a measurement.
{"formula": "YNiAl2", "space_group": "Cmcm", "property": "the formation energy and the cohesive energy", "method": {"name": "the RPA on formation and cohesion, starting from the crystal as relaxed in r²SCAN", "program": "VASP 6.6.1", "as_run": ["VASP calculated the energy by the RPA, with exact exchange, on r²SCAN's orbitals, for the structure that r²SCAN relaxed, and moved no atom."], "by_quantity": ["formation energy, cohesive energy: RPA"], "in_general": "Exact exchange plus correlation in the random-phase approximation (RPA), on r²SCAN's orbitals, for the relaxed crystal, its elements and most free atoms, without vibrations. It takes metals and magnets. In our tests it missed 41 measured formation enthalpies by 0.05 eV per atom on average, and r²SCAN by 0.07. Twelve light insulators' cohesive energies were 0.1 to 0.4 eV per atom below the measurements in Goldzak et al. (2022). VASP gives the exchange and correlation energies. In a second check, our DFT code repeats them for the crystal and most elements, but no free atom. Our own scripts combine and extrapolate runs with several cutoffs, k-meshes, boxes and frozen cores.", "caveats": ["The error is judged from the changes with the k-mesh and from tests against a second program. The cohesive energy's error also has an allowance for the free atoms, which is largest, and partly a guess, for an open d shell. Both errors leave out the RPA's own error.", "The RPA's orbitals, r²SCAN's and not PBEsol's, were chosen here partly because they matched measured energies and volumes slightly better, in tests that may have included this crystal."]}, "notes": ["VASP calculated the energy by the RPA, with exact exchange, on r²SCAN's orbitals, for the structure that r²SCAN relaxed, and moved no atom.", "The exact exchange has a correction for the frozen outer core of Al, from separate runs with and without those shells in the valence.", "The error is judged from the changes with the k-mesh and from tests against a second program. The cohesive energy's error also has an allowance for the free atoms, which is largest, and partly a guess, for an open d shell. Both errors leave out the RPA's own error. Between two forms of one formula the elements cancel, which usually leaves an error of 0.01 to 0.025 eV per atom. The calculations went as far as 48 k-points for YNiAl₂, with reduced cutoffs on the finest mesh."], "values": {"formation_energy_by_the_RPA_in_eV_per_atom": -0.67, "cohesive_energy_by_the_RPA_in_eV_per_atom": 4.42}, "structure": {"cell": {"a": 4.031, "b": 10.296, "c": 6.835}, "sites": [["Y", "4c", 0, 0.0594, 0.25], ["Ni", "4c", 0, 0.7842, 0.25], ["Al", "8f", 0, 0.3383, 0.0555]], "relaxed_in": "r²SCAN", "starting_structure": "a calculated one from the Materials Project"}, "notes_on_the_results": {"notes": ["Formation energy by the RPA: −0.67 ± 0.04 eV per atom, from hcp Y (space group P6_3/mmc), ferromagnetic fcc Ni (space group Fm-3m) and fcc Al (space group Fm-3m), whose energies were found beforehand. r²SCAN makes the moments of metallic Ni too large, so the magnetic part of its energy is the RPA's on PBEsol's orbitals, which in VASP changes the metal's energy by only 0.001 eV for each Ni atom. Solid Y, Ni and Al are as r²SCAN+rVV10 relaxed them.", "r²SCAN itself gives a formation energy of −0.681 eV per atom. From the RPA's forms of the elements, without the false moments that it gives metallic Y, it would give about −0.69.", "Cohesive energy by the RPA: 4.42 ± 0.17 eV per atom, from free atoms, without zero-point motion. For comparison, it gives 4.3 ± 0.3 for hcp Y, 4.3 ± 0.6 for ferromagnetic fcc Ni and 3.22 for fcc Al, in eV per atom.", "r²SCAN itself gives a cohesive energy of 4.67 eV per atom. On the same structure as the RPA, exact exchange alone gives 1.0 eV per atom."], "on_the_method": {"uncertainty_of_the_calculation": {"formation energy": "0.04 eV per atom", "cohesive energy": "0.17 eV per atom"}}}, "run_times": {"this_calculation": ["Choice of k-meshes: 1 s on 4 vCPUs (AMD EPYC).", "VASP, r²SCAN ground state (8 atoms, 1,296 k-points): 12 min on 16 vCPUs (AMD EPYC).", "VASP, RPA@r²SCAN total energy with its ground state (8 atoms, 18 k-points, 460 eV cutoff, all bands, 307 eV response cutoff): 92 min on 32 vCPUs (Intel Xeon).", "VASP, EXX@r²SCAN energy with its ground state, 2 runs (8 atoms, 18 k-points): 2.0 to 2.7 min each on 16 vCPUs.", "VASP, RPA@r²SCAN total energy at reduced cutoffs with its ground state (8 atoms, 18 k-points, 380 eV cutoff, bands to 205 eV, 140 eV response cutoff): 11 min on 16 vCPUs (AMD EPYC).", "VASP, RPA@r²SCAN total energy at reduced cutoffs with its ground state, 2 runs (8 atoms, 380 eV cutoff, bands to 205 eV, 140 eV response cutoff): 6.9 min (3×3×3 k-mesh) and 18 min (48 k-points) on 32 vCPUs.", "Together these used 69 vCPU-hours."]}}